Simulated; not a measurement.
{"series": "Knocking atoms off fluorinated rutile GeO₂(110), with 5.6 terminal F and 5.6 bridging F per nm², along the normal", "what_changes": "the kicked atoms", "about": "These values are gathered from the members' own records, and the series may have further members that aren't given here. A pair of members is compared in the methods that have both. The methods disagree on it if two put it in opposite orders, each by more than any stated margin, and it's otherwise too close to tell if one is within that margin. Signs are counted likewise. A percentage is null where the mean size is within the margin. Agreement between methods doesn't show that they're right.", "quantities": [{"quantity": "the least kick that takes it off, in eV", "methods_and_checks": ["Molecular dynamics in r²SCAN in VASP, on few k-points, with each threshold found to within 3%. Where surfaces are compared, each has one site, chosen for its few bonds to the host, and beside a foreign atom if any is. It needn't be the easiest site. A group's atoms all get the same velocity, and the threshold for a recoil of just one of them could be quite different. A sample was searched again in other functionals. Three thresholds in r²SCAN were checked against electron-beam damage. A threshold's largest part is the energy to free an atom, which was checked by 24 elements' cohesive energies, without zero-point or spin–orbit terms. In r²SCAN those are a mean of 0.36 eV (6%) off, and the differences between elements 0.51 eV (25%), of which 94% have the right sign. The three thresholds meet the marks that were set beforehand, and those differences miss theirs, of 20%. Neither check has a surface of this sort, so it's unchecked."], "members": [{"member": "F from atom 150, with 1 bond to Ge", "r²SCAN": 5.27}, {"member": "Ge from atom 120, with 6 bonds to F and O", "note": "GeF₂ leaves.", "r²SCAN": 16.7}, {"member": "GeF from atom 120, with 6 bonds to F, Ge and O", "note": "GeF₂ leaves. Its own record lists doubts.", "r²SCAN": 17.6}, {"member": "O from atom 126, with 3 bonds to Ge", "r²SCAN": 11.0}]}, {"quantity": "the frozen removal energy, in eV", "methods_and_checks": ["In VASP, on few k-points. The energy to take the kicked atoms far away with every atom frozen, theirs and the slab's, as single points on the r²SCAN structure. The slab and the free atoms are each neutral, and each the lowest that a few starting spins led to. The other methods start from r²SCAN's electronic states, and only rVV10 has long-range dispersion. Nothing relaxes, so it's more than a desorption energy. It can't be measured."], "members": [{"member": "F from atom 150, with 1 bond to Ge", "r²SCAN": 4.95, "r²SCAN+rVV10": 5.03, "PBEsol": 4.99, "RPBE": 4.39, "HSE06": 4.81}, {"member": "Ge from atom 120, with 6 bonds to F and O", "r²SCAN": 16.18, "r²SCAN+rVV10": 16.43, "PBEsol": 16.04, "RPBE": 13.88, "HSE06": 16.46}, {"member": "GeF from atom 120, with 6 bonds to F, Ge and O", "note": "Its own record lists doubts.", "r²SCAN": 13.25, "r²SCAN+rVV10": 13.6, "PBEsol": 12.77, "RPBE": 10.51, "HSE06": 13.38}, {"member": "O from atom 126, with 3 bonds to Ge", "r²SCAN": 7.83, "r²SCAN+rVV10": 7.95, "PBEsol": 7.82, "RPBE": 6.74, "HSE06": 7.64}], "agreement": {"margin": 0.1, "all methods": {"on_each_member's_sign": {"agree": 4, "disagree": 0}, "on_each_pair's_order": {"agree": 6, "disagree": 0}}, "r²SCAN+rVV10 against r²SCAN": {"on_each_member's_sign": {"agree": 4, "disagree": 0}, "on_each_pair's_order": {"agree": 6, "disagree": 0}, "mean_difference": 0.2, "mean_absolute_difference_as_percent_of_the_mean_size": 1.9, "mean_absolute_difference_in_changes_between_members_as_percent_of_their_mean_size": 2.4}, "PBEsol against r²SCAN": {"on_each_member's_sign": {"agree": 4, "disagree": 0}, "on_each_pair's_order": {"agree": 6, "disagree": 0}, "mean_difference": -0.148, "mean_absolute_difference_as_percent_of_the_mean_size": 1.6, "mean_absolute_difference_in_changes_between_members_as_percent_of_their_mean_size": 4.3}, "RPBE against r²SCAN": {"on_each_member's_sign": {"agree": 4, "disagree": 0}, "on_each_pair's_order": {"agree": 6, "disagree": 0}, "mean_difference": -1.67, "mean_absolute_difference_as_percent_of_the_mean_size": 15.8, "mean_absolute_difference_in_changes_between_members_as_percent_of_their_mean_size": 19.8}, "HSE06 against r²SCAN": {"on_each_member's_sign": {"agree": 4, "disagree": 0}, "on_each_pair's_order": {"agree": 6, "disagree": 0}, "mean_difference": 0.02, "mean_absolute_difference_as_percent_of_the_mean_size": 1.8, "mean_absolute_difference_in_changes_between_members_as_percent_of_their_mean_size": 4.3}}}]}